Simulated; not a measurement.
{"material": "amorphous Ge₁₆Se₇₅Te₉", "family": "infrared chalcogenide glasses", "design": {"base": "Se", "second": "Te", "second_percent": 9, "third": "Ge", "third_percent": 16, "fourth": null, "fourth_percent": 0}, "nominal_atomic_percent": {"Ge": 16.0, "Se": 75.0, "Te": 9.0}, "method": "One cell of this glass, which learned potentials quenched from the melt and DFT then relaxed. One cell's values scatter about the glass's. The melts were cooled under a load, which was chosen to bring six trial glasses near their measured densities. So fast a quench leaves more disorder than a real glass has, and the composition may really crystallise or unmix. VASP then calculated the cells in r²SCAN+rVV10 at one k-point, without spin. A cell counts as relaxed if no force is over 0.15 eV/Å. A learned potential proposes how the ions follow a strain or a field, and directions in which it slides are pinned. That can leave one cell's modulus a fifth too high. The moduli are Voigt's averages, an upper bound. Neighbours are counted within 0.4 Å of the sum of their covalent radii but not across four-membered rings, and their means are over the atoms. The mean bond length averages each kind of bond's median. The formation energy is from the elements' crystals and molecules, whose runs had their own cutoff and k-meshes, with no correction. The electrons' responses are plain r²SCAN's. The spectrum is of independent electrons on a finer mesh, with the empty bands raised by HSE06's shift. Tauc's line is fitted where α is 100,000 to 400,000 per cm. The index is at 1550 nm, from that spectrum alone. The index leaves out the defects' absorption, below the Tauc gap or under 0.25 eV in r²SCAN. A nearly gapless cell's index can be a fifth from the others'.", "check_against_measurements": {"summary": "Against measurements on chalcogenide films and glasses, this method's mean error, and its root-mean-square error in a change, were: density 3% low and 4% (32 cases, and 1 with no value); Young's modulus 14% low and 20% (32 cases); index 7% high and 11% (18 cases); dielectric constant κ 4% high and 24% (8 cases, and 2 with no value); Tauc gap 22% low and 29% (27 cases). Over amorphous materials of all sorts, they were 1% high and 2% for 50 bond lengths, and 1% high and 13% for 53 coordination numbers. Between like materials the Tauc gap did no better than predicting no change. There were too few cases to judge dielectric constant κ. No formation energy or thermal conductivity was compared.", "properties": {"density": {"bar": "met", "least_change_taken_as_resolved": "10%"}, "Young's modulus": {"bar": "missed, with an error in a change of 20%, against a bar of 13% and 44% for predicting no change", "least_change_taken_as_resolved": "22%"}, "refractive index": {"bar": "missed, with an error in a change of 11%, against a bar of 3.5% and 22% for predicting no change", "least_change_taken_as_resolved": "13%"}, "mean bond length": {"bar": "missed, with an error in a change of 2.7% among films, against a bar of 2% and 22% for predicting no change", "least_change_taken_as_resolved": "4%"}, "mean coordination number": {"bar": "missed, with an error in a change of 13% (15% among films), against a bar of 10% and 69% for predicting no change", "least_change_taken_as_resolved": "17%"}}, "failed": {"Tauc gap, between like materials": "an error in a change of 29%, against a bar of 9% and 24% for predicting no change"}}, "atoms_in_the_cell": {"Ge": 16, "Se": 75, "Te": 9}, "density_g_per_cm3": 4.313, "youngs_modulus_gpa": 11.688, "mean_coordination": 2.38, "mean_bond_length_angstrom": 2.414, "formation_energy_ev_per_atom": -0.055, "static_dielectric_constant": 10.295, "refractive_index": 2.659, "tauc_gap_ev": 1.471, "bulk_modulus_gpa": 9.933, "shear_modulus_gpa": 4.482, "electronic_dielectric_constant": 6.837, "hse06_gap_between_levels_at_gamma_ev": 1.549, "failures": [], "structure_from_the_learned_potential": {"cubic_cell_side_angstrom": 14.655, "positions_angstrom": {"Ge": [[1.587, 10.87, 6.732], [0.235, 14.427, 12.628], [9.462, 5.951, 2.36], [13.134, 14.633, 1.004], [13.739, 10.88, 9.166], [14.262, 7.802, 11.036], [10.6, 3.488, 7.959], [6.971, 3.354, 7.204], [10.377, 4.743, 11.166], [3.232, 4.422, 2.572], [9.434, 9.657, 1.557], [2.881, 3.636, 13.898], [6.231, 5.413, 4.269], [2.632, 9.192, 3.729], [12.234, 7.746, 2.755], [0.927, 2.391, 4.654]], "Se": [[2.949, 1.529, 7.268], [1.94, 11.384, 4.434], [9.065, 9.502, 12.617], [11.81, 9.78, 1.57], [1.252, 11.385, 10.058], [7.138, 13.927, 5.342], [2.082, 4.479, 4.637], [2.738, 7.77, 5.648], [13.364, 12.645, 12.735], [9.094, 3.169, 6.182], [4.49, 9.459, 2.258], [4.581, 11.028, 12.331], [7.926, 4.314, 2.998], [11.006, 13.196, 3.305], [8.136, 3.039, 13.506], [1.067, 7.169, 9.236], [13.926, 2.984, 3.059], [12.496, 12.945, 9.174], [5.366, 3.547, 5.462], [8.586, 7.542, 0.803], [3.506, 1.574, 0.283], [13.468, 5.868, 12.171], [3.128, 14.355, 5.817], [6.796, 1.28, 12.706], [13.612, 5.408, 6.723], [6.072, 14.107, 0.935], [12.561, 3.357, 6.572], [11.22, 6.431, 12.575], [4.805, 2.77, 1.87], [1.447, 3.79, 12.001], [0.521, 5.025, 8.562], [6.591, 7.387, 5.529], [8.199, 10.271, 3.499], [14.102, 7.987, 4.167], [0.968, 9.137, 12.514], [4.672, 6.306, 2.713], [2.253, 7.501, 13.517], [14.066, 9.952, 7.005], [11.588, 13.685, 14.088], [11.104, 4.51, 1.438], [1.812, 12.737, 8.157], [4.527, 13.199, 2.425], [12.372, 1.202, 2.914], [7.619, 12.819, 10.546], [3.412, 9.377, 7.206], [4.932, 4.83, 13.439], [2.234, 0.603, 3.795], [11.651, 2.732, 11.274], [12.69, 6.183, 1.011], [8.074, 4.505, 11.674], [9.452, 0.479, 0.659], [1.628, 4.787, 0.881], [14.601, 12.864, 1.728], [7.99, 6.661, 7.27], [2.232, 2.034, 10.647], [6.37, 8.868, 10.053], [7.168, 10.88, 7.692], [6.307, 1.39, 8.401], [10.634, 5.618, 8.981], [7.813, 14.505, 7.458], [2.395, 13.805, 13.47], [0.628, 1.933, 7.024], [13.977, 13.698, 5.526], [3.631, 11.376, 1.241], [14.394, 1.44, 14.268], [0.363, 0.652, 10.414], [9.806, 10.999, 5.111], [10.347, 1.758, 9.583], [4.209, 9.848, 10.343], [6.729, 5.241, 8.637], [8.643, 11.27, 14.633], [0.992, 8.152, 2.372], [9.143, 9.686, 6.915], [10.505, 7.043, 4.185], [12.493, 9.29, 10.435]], "Te": [[6.662, 8.091, 12.45], [4.133, 13.439, 11.644], [8.633, 14.138, 12.611], [9.515, 11.157, 10.74], [4.088, 6.613, 11.835], [8.339, 13.235, 1.921], [11.765, 13.375, 6.756], [13.191, 12.008, 3.679], [5.801, 11.687, 5.784]]}}, "structure_relaxed_by_dft": {"cubic_cell_side_angstrom": 14.69, "positions_angstrom": {"Ge": [[1.575, 10.851, 6.803], [0.265, 14.367, 12.659], [9.488, 5.984, 2.293], [13.199, 14.63, 0.967], [13.701, 10.851, 9.203], [14.23, 7.839, 11.129], [10.664, 3.672, 7.847], [7.029, 3.395, 7.092], [10.355, 4.784, 11.086], [3.192, 4.415, 2.561], [9.464, 9.7, 1.521], [2.892, 3.631, 13.926], [6.219, 5.415, 4.181], [2.605, 9.205, 3.782], [12.231, 7.836, 2.803], [0.94, 2.351, 4.643]], "Se": [[2.971, 1.534, 7.256], [1.921, 11.394, 4.494], [9.072, 9.546, 12.535], [11.853, 9.875, 1.609], [1.174, 11.378, 10.103], [7.272, 13.877, 5.295], [2.086, 4.443, 4.653], [2.69, 7.783, 5.701], [13.447, 12.571, 12.814], [9.153, 3.369, 6.062], [4.467, 9.455, 2.293], [4.469, 10.888, 12.512], [7.92, 4.352, 2.87], [11.043, 13.195, 3.372], [8.136, 3.274, 13.523], [1.112, 7.151, 9.433], [13.979, 2.959, 3.045], [12.48, 12.922, 9.15], [5.427, 3.492, 5.331], [8.691, 7.567, 0.705], [3.472, 1.559, 0.296], [13.443, 5.879, 12.226], [3.155, 14.372, 5.849], [6.771, 1.452, 13.021], [13.825, 5.534, 6.846], [6.106, 14.211, 1.13], [12.646, 3.591, 6.473], [11.18, 6.383, 12.625], [4.78, 2.774, 1.844], [1.519, 3.778, 11.977], [0.533, 5.011, 8.766], [6.476, 7.393, 5.444], [8.262, 10.32, 3.492], [14.108, 7.972, 4.236], [0.914, 9.176, 12.611], [4.616, 6.318, 2.67], [2.105, 7.455, 13.605], [14.085, 9.914, 7.048], [11.646, 13.702, 14.092], [11.226, 4.577, 1.491], [1.747, 12.738, 8.225], [4.673, 13.181, 2.63], [12.431, 1.178, 2.876], [7.431, 12.911, 10.6], [3.394, 9.361, 7.281], [4.908, 4.908, 13.612], [2.266, 0.56, 3.807], [11.65, 2.786, 11.134], [12.665, 6.351, 0.985], [8.046, 4.474, 11.495], [9.545, 0.487, 0.603], [1.578, 4.751, 0.876], [14.659, 12.839, 1.72], [7.901, 6.785, 7.22], [2.325, 1.952, 10.726], [6.241, 8.773, 10.113], [7.582, 10.951, 7.751], [6.394, 1.415, 8.269], [10.636, 5.767, 8.933], [7.991, 14.635, 7.342], [2.405, 13.744, 13.548], [0.642, 1.926, 7.019], [13.991, 13.817, 5.552], [3.698, 11.453, 1.349], [14.469, 1.391, 14.263], [0.427, 0.613, 10.464], [9.976, 10.915, 5.041], [10.376, 1.874, 9.388], [4.053, 9.71, 10.523], [6.643, 5.265, 8.509], [8.7, 11.292, 14.596], [0.969, 8.114, 2.443], [9.302, 9.538, 6.847], [10.442, 7.117, 4.157], [12.435, 9.281, 10.49]], "Te": [[6.694, 8.088, 12.503], [4.266, 13.331, 11.867], [8.498, 14.255, 12.737], [9.38, 11.336, 10.735], [4.045, 6.667, 11.968], [8.458, 13.276, 1.879], [11.771, 13.269, 6.732], [13.272, 12.066, 3.72], [5.993, 11.675, 5.949]]}}, "run_times": ["melt and quench on a learned NEP in LAMMPS, and an anneal on PET-MAD-S 1.6, 6 runs (100 atoms): 1,077 to 1,270 s each on 4 vCPUs (AMD EPYC).", "r²SCAN+rVV10 relaxation in VASP, 6 runs (100 atoms): 763 to 1,814 s each on 16 vCPUs (AMD EPYC).", "r²SCAN response to a field in VASP, 4 runs (100 atoms): 1,074 to 2,493 s each on 16 vCPUs (AMD EPYC, Intel Xeon).", "r²SCAN+rVV10 force constants in VASP, 3 runs (100 atoms): 418 to 681 s each on 16 vCPUs (AMD EPYC, Intel Xeon).", "r²SCAN+rVV10 elastic constants in VASP, 6 runs (100 atoms): 779 to 1,997 s each on 16 vCPUs (AMD EPYC, Intel Xeon).", "HSE06 levels in VASP, 4 runs (100 atoms): 162 to 268 s each on 16 vCPUs (AMD EPYC).", "r²SCAN optical spectrum in VASP, 4 runs (100 atoms): 492 to 1,013 s each on 16 vCPUs (AMD EPYC, Intel Xeon).", "r²SCAN+rVV10 force constants in VASP, with no result: 333 s on 16 vCPUs (AMD EPYC)."]}